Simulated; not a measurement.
{"formula": "RhAsSe", "space_group": "P2_13", "property": "electronic permittivity and Born charges", "method": {"name": "HSE06 perturbation theory, with the ions held, on the structure from r²SCAN", "program": "dft", "known_error": "In our tests of HSE06 on 19 crystals without moments, the electronic permittivity was typically 2% from the measured one, and at worst 35% too low."}, "notes": ["The indices and the reflectance, at normal incidence, hold well below the gap and above the vibrations, and the polarisability is by Clausius and Mossotti's relation.", "Tensors have x along a and y in the plane of a and b, and a Born tensor is that of the atom at its site's listed position, with a row for each direction of the field.", "The structure's stability wasn't tested in HSE06."], "caution": "Some of these results are doubtful; see the notes after them.", "structure": {"cell": {"a": 5.969}, "sites": [["Rh", "4a", 0.005, 0.005, 0.005], ["As", "4a", 0.6182, 0.6182, 0.6182], ["Se", "4a", 0.3828, 0.3828, 0.3828]], "relaxed_in": "r²SCAN", "starting_structure": "a calculated one from the Materials Project"}, "values": {"electronic_permittivity": 16.6, "refractive_index": 4.07, "principal_refractive_indices": [4.071, 4.071, 4.071], "birefringence": 0.0, "reflectance_below_the_gap": 0.367, "electronic_polarisability_Å3_per_formula_unit": 10.6, "electronic_permittivity_tensor": [[16.6, 0, 0], [0, 16.6, 0], [0, 0, 16.6]], "born_charges_e": [{"site": "Rh", "mean": -2.82, "tensor": [[-2.82, -0.86, -0.63], [-0.63, -2.82, -0.86], [-0.86, -0.63, -2.82]]}, {"site": "As", "mean": 2.73, "tensor": [[2.73, 0.39, 0.4], [0.4, 2.73, 0.39], [0.39, 0.4, 2.73]]}, {"site": "Se", "mean": 0.09, "tensor": [[0.09, 0.62, 0.02], [0.02, 0.09, 0.62], [0.62, 0.02, 0.09]]}]}, "ground_state": {"method": "r²SCAN", "program": "dft", "energy_above_hull_meV_per_atom": 10, "magnetic_order": "none"}, "notes_on_the_results": {"notes": ["Those differ slightly, which adds to the error of any difference between the runs, and can by itself fail a check.", "The field's first k-mesh was too coarse, so HSE06's response is from a finer one.", "Where the gap without exact exchange is narrow or closed, as it is here, HSE06's electronic permittivity can be far off.", "The remaining notes are on the crystal's structure and ground state.", "The crystal lies 10 meV per atom above another structure of this formula, one from Alexandria in space group Pca2_1.", "At its size, the gap in r²SCAN is typically 20 to 40% too narrow, by our tests, and can be under half the real one."]}, "run_times": {"this_property": ["HSE06 single point (12 atoms, 3×3×3 k-mesh): 48 s on 16 vCPUs (Intel Xeon).", "HSE06 DFPT permittivity and Born charges with their ground state (12 atoms, 3×3×3 k-mesh): 5.1 min on 16 vCPUs (AMD EPYC).", "r²SCAN DFPT permittivity and Born charges with their ground state (12 atoms, 3×3×3 k-mesh): 62 s on 4 vCPUs (AMD EPYC).", "r²SCAN DFPT permittivity and Born charges with their ground state (12 atoms, 5×5×5 k-mesh, further k-points of its own for the field's response): 24 s on 16 vCPUs (AMD EPYC).", "HSE06 DFPT permittivity and Born charges with their ground state (12 atoms, 5×5×5 k-mesh, further k-points of its own for the field's response): 2.6 min on 32 vCPUs (Intel Xeon).", "Together these used 3.2 vCPU-hours."]}}